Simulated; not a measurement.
{"step": "HfH(NH2)(Cp)* → Hf(NH2)(Cp)* + H*", "abbreviations": {"Cp": "cyclopentadienyl, C5H5"}, "face": "HfN(100)", "about": "Part of a network of reactions for the thermal atomic layer deposition of HfN on itself. The slab was cut from the crystal at rev-vdW-DF2's lattice (a = 4.529 Å), and is 6.9 Å thick, with its lowest 50% of atoms held and Hf and N outermost. In rev-vdW-DF2 it had the lowest surface energy of 6 endings with the film's own formula, of 6 low-index faces that aren't polar, each in its smallest cell. In rev-vdW-DF2's tests of this slab with Cl, CO and an adatom, a finer k-mesh than the energies' moved an energy of adsorption by up to 0.02 eV (1.1%), a wider cell (where the site was the same) by 0.01 eV (0.6%), and more held layers by 0.07 eV (3.0%), where the percentages are of those energies' mean size. Its low work function can bring the program's warning of density in the vacuum, but 7.5 Å more vacuum moved the energies of NH₃, NH₂ and Br by at most 0.001 eV (0.1% of their binding). Vibrations are taken on a rigid slab, so by the reduced mass the stretch of a bond to one of its N, other than H's, can be a quarter or more too low.", "method": "Plane-wave PAW DFT in our DFT code. rev-vdW-DF2 made the structures and vibrations, from starts that learned potentials proposed, and r²SCAN+rVV10, optB88-vdW and RPBE are single points on those structures. optB88-vdW is close kin to rev-vdW-DF2, so their agreement shows little, and RPBE has no dispersion, so it binds large fragments too weakly. A star marks what is adsorbed. Each fragment is alone in its cell on a clean face, where a film that grows is crowded and rough. Energies are electronic, with no zero-point energy unless they say so. The slab is Hf40N40, with its lowest 40 atoms held, in a cell of 1.03 nm² by 25 Å, with a dipole correction. Its k-mesh is 2×2 shifted for structures and 3×3 for energies, which are extrapolated from a Gaussian smearing of 0.2 eV. Each energy had a search for lower electronic states. rev-vdW-DF2's also tested for a magnet, and the other methods have spin only where it found one. Wavenumbers are with the slab held still, so by the reduced mass the stretch of a bond to one of its atoms is too low, by up to about half where that atom is much the lighter. Reactants and products are each at their lowest found, and apart, from runs that aren't among those timed here. Atoms count as bonded within 1.22 times the sum of their covalent radii plus 0.1 Å, and hollows of different stacking aren't told apart.", "search": "The learned potential PET-MAD began 18 scans and 40 guesses with the bonds half made, and refined the lowest, which it also tried at 24 other places. Another learned potential climbed from 32 copies of the lowest tops. DFT tried 2 of the lowest paths, and a lower one may exist. Moves between sites and conformers are taken to be faster than the step. One calculator jumped between all these structures, which is the likely cause of any warning on its trajectory's energy.", "known_errors": ["Against 15 barriers of small molecules on Ru, Rh, Ir and NiAl, derived from measurements (three are those of functionals that match molecular beams, one of them RPBE), the mean absolute error was 0.41 eV (46% of the mean size) in rev-vdW-DF2, 0.50 (55%) in r²SCAN+rVV10, 0.35 (39%) in optB88-vdW and 0.16 (18%) in RPBE. On average rev-vdW-DF2 put the 7 from the gas 0.56 eV (77%) too low, the 5 splittings on the surface 0.29 eV (31%) too low and the 3 recombinations 0.28 eV (22%) too high. In rev-vdW-DF2, 29 differences between them of over 0.2 eV (0.87 on average) were 58% off, and 86% had the right sign. So rev-vdW-DF2 missed our pass mark (0.2 eV and 25%, with differences under 50% off and 85% right in sign). RPBE met it. Trends between faces are barely tested. No measured case had a halogen, a precursor or a large ligand, or was on Mo or a silicide.", "In all 26 whole reactions that were checked against tabulated enthalpies (of metal halides, carbonyls and RuO₄), all four methods put the way from the gaseous precursor to the film too far uphill, by a mean 1.6 to 1.9 eV a molecule (47% to 57% of the mean size). Their spread doesn't show this error, and how it's shared among the steps is unknown.", "A random 162 steps were searched again on PET-MAD alone, about three times as hard and from another seed. In rev-vdW-DF2 its top was over 0.1 eV lower (about 14% of a typical barrier) in 24, and that much higher in 11. Only 10 of the lower ones were converged saddles that lead to the products, and those were at most 0.5 eV lower.", "As a test of the program alone, VASP made r²SCAN+rVV10 single points on the same structures for 1099 steps of smaller fragments without spin. Its barriers differed from our DFT code's by a mean 0.004 eV (0.6% of their mean size), and by at most 0.03."], "outcome": "The top is a saddle that was converged on DFT's forces, with a negative curvature along its mode. DFT relaxations from its two sides gave the structures before and after it. Those could stop at 0.05 eV/Å, so either may be a shelf and no true minimum.", "top_above_the_reactants_eV": {"rev-vdW-DF2": 1.02, "r²SCAN+rVV10": 1.01, "optB88-vdW": 0.99, "RPBE": 1.01, "range": "0.03 eV, 3% of their mean size (0.03 eV without RPBE)"}, "reaction_energy_eV": {"rev-vdW-DF2": 0.6, "r²SCAN+rVV10": 0.5, "optB88-vdW": 0.54, "RPBE": 0.51, "range": "0.10 eV, 19% of their mean size (0.10 eV without RPBE)", "signs": "agree"}, "rates": {"about": "By transition-state theory, at kT/h over the highest in free energy of the top and the two sides, with no tunnelling, diffusion or count of equivalent paths. Where two fragments meet, a constant is per site, and is to be multiplied by both coverages. The adsorbate's atoms vibrate harmonically on a rigid slab, with imaginary modes and those under 50 cm⁻¹ raised to that, which understates the entropy of what is loosely bound.", "°C": [200, 300, 400], "forward": {"rev-vdW-DF2_zero_point_change_to_the_top_eV": -0.07, "rev-vdW-DF2_prefactor_over_the_top_at_300_°C_per_s": "8.0e+12", "log10_rate_constant_per_s": {"rev-vdW-DF2": [2.7, 4.5, 5.8], "r²SCAN+rVV10": [2.8, 4.6, 5.9], "optB88-vdW": [3.0, 4.8, 6.1], "RPBE": [2.8, 4.6, 5.9], "range": [0.3, 0.3, 0.3], "range_without_RPBE": [0.3, 0.3, 0.3]}}, "backward": {"rev-vdW-DF2_zero_point_change_to_the_top_eV": -0.02, "rev-vdW-DF2_prefactor_over_the_top_at_300_°C_per_s": "7.3e+12", "log10_rate_constant_per_s": {"rev-vdW-DF2": [8.6, 9.3, 9.9], "r²SCAN+rVV10": [7.6, 8.5, 9.2], "optB88-vdW": [8.2, 9.1, 9.6], "RPBE": [7.7, 8.6, 9.2], "range": [1.0, 0.8, 0.7], "range_without_RPBE": [1.0, 0.8, 0.7]}}}, "in_rev-vdW-DF2": {"apart": {"HfH(NH2)(Cp)*": "Hf to 4 Hf and 1 N; H to 1 Hf; N to 1 Hf", "Hf(NH2)(Cp)*": "Hf to 4 Hf and 1 N; C to 1 Hf; N to 1 Hf", "H*": "H to 1 Hf"}, "along_the_path": {"before": {"eV_against_the_top_on_the_structures_mesh": -1.0, "parting_Hf1–H12_Å": 1.95, "bonded": "Hf to 4 Hf and 1 N; H to 1 Hf; N to 1 Hf"}, "top": {"eV_against_the_top_on_the_structures_mesh": 0.0, "parting_Hf1–H12_Å": 3.37, "bonded": "Hf to 4 Hf and 1 N; C to 1 Hf; H to 1 Hf; N to 1 Hf"}, "after": {"eV_against_the_top_on_the_structures_mesh": -0.44, "parting_Hf1–H12_Å": 5.03, "bonded": "Hf to 4 Hf and 1 N; C to 1 Hf; H to 1 Hf; N to 1 Hf"}}, "at_the_top": {"bonds_to_the_slab_Å": {"Hf1–N(s)": [2.12], "Hf1–Hf(s)": [3.07, 3.13, 3.16, 3.23], "C6–Hf(s)": [2.83], "H12–Hf(s)": [1.97], "N13–Hf(s)": [2.29]}, "own_bonds_Å": {"Hf1–C2": 2.54, "Hf1–C4": 2.5, "C2–C4": 1.42, "Hf1–C6": 2.47, "C4–C6": 1.43, "Hf1–C8": 2.5, "C6–C8": 1.44, "Hf1–C10": 2.54, "C2–C10": 1.42, "C8–C10": 1.42, "Hf1–N13": 2.18}, "bader_charge_e": -0.56, "bader_charges_e": {"Hf1": 1.35, "C2": -0.15, "C4": -0.15, "C6": -0.29, "C8": -0.15, "C10": -0.15, "N13": -1.34}, "work_function_eV": {"clean": 2.87, "with_it": 3.02}, "d_band_centre_of_the_bonded_atoms_when_clean_eV": 1.44, "largest_move_of_a_slab_atom_Å": 0.24, "wavenumbers_cm-1": "346i 50 69 75 92 97 128 141 246 258 290 341 429 462 588 590 607 639 717 736 755 777 815 825 856 867 976 987 1039 1049 1101 1233 1277 1332 1351 1406 1412 1456 2972 3119 3133 3150 3152 3321 3403", "structure_Å": "Hf1 0.00 0.00 2.10; C2 -0.54 0.97 4.38; H3 0.28 1.27 5.03; C4 -1.16 1.79 3.41; H5 -0.91 2.82 3.18; C6 -2.16 1.00 2.75; H7 -2.97 1.41 2.13; C8 -2.15 -0.31 3.34; H9 -2.82 -1.13 3.09; C10 -1.15 -0.31 4.34; H11 -0.88 -1.17 4.96; H12 0.81 3.25 1.74; N13 1.99 -0.87 2.28; H14 2.00 -1.80 2.72; H15 2.70 -0.30 2.76; Hf(s) 2.17 -0.91 0.00; Hf(s) -0.94 -2.01 -0.02; Hf(s) 1.12 2.25 0.07; Hf(s) -1.96 1.12 -0.07; N(s) 0.14 0.10 -0.02"}}, "run_times": ["a search for a fragment's poses with the learned potential PET-MAD (95 atoms): 1,066 s on 16 vCPUs (Intel Xeon).", "a search for a step's saddles with the learned potential PET-MAD (95 atoms): 511 s on 16 vCPUs (AMD EPYC).", "rev-vdW-DF2 search for a saddle and its ends in our DFT code, with the learned potential PET-MAD choosing the steps (95 atoms): 687 s on 16 vCPUs (AMD EPYC).", "rev-vdW-DF2 relaxation of a slab in our DFT code (80 atoms): 41 s on 16 vCPUs (AMD EPYC).", "rev-vdW-DF2 single point on a slab in our DFT code, with a search for lower electronic states, 3 runs (80 to 95 atoms): 50 to 967 s each on 16 vCPUs (AMD EPYC, Intel Xeon).", "r²SCAN+rVV10 single point on a slab in our DFT code, with a search for lower electronic states, 2 runs (80 to 95 atoms): 185 to 630 s each on 16 vCPUs (AMD EPYC, Intel Xeon).", "optB88-vdW single point on a slab in our DFT code, with a search for lower electronic states, 2 runs (80 to 95 atoms): 68 to 98 s each on 16 vCPUs (AMD EPYC, Intel Xeon).", "RPBE single point on a slab in our DFT code, with a search for lower electronic states, 2 runs (80 to 95 atoms): 60 to 74 s each on 16 vCPUs (AMD EPYC).", "searches for saddles and their ends with a learned potential, and not DFT (95 atoms): 16 s on one shared H100.", "rev-vdW-DF2 force constants of an adsorbate by finite differences in our DFT code, 3 runs (95 atoms): 578 to 980 s each on 16 vCPUs (AMD EPYC, Intel Xeon)."]}